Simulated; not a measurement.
{"formula": "Hf7TiO16", "space_group": "P1", "property": "point defect", "of": {"defect": "Nb on Hf's site", "site": ["Hf", "1a", 0.4781, 0.4805, 0.4979]}, "method": {"name": "r²SCAN supercell at one k-point, searched from several starting structures in PBEsol, relaxed in VASP, given its energies by single points in our DFT code, corrected for its size, and set against HSE06's band edges", "program": "VASP 6.6.1 for the supercells' structures, with our DFT code for their energies, our DFT code for the band edges and the permittivity, and pydefect 0.10.1 for the correction", "known_error": "Twenty donors' levels were 0.15 eV from measured ones on average, but the seven deeper than 0.1 eV were 0.4 off and the worst 1.4; formation energies were 0.5 eV off for Schottky and Frenkel pairs, nearly all in halides, and a like calculation of neutral oxygen vacancies was 0.8 eV off. All those tests but the oxygen vacancies' had VASP's energies for the supercells, and not our DFT code's. The cells weren't relaxed again in our DFT code, which would usually change the energies only slightly. A capture's relaxation and emission peak are more sensitive to that."}, "notes": ["Charges from +1 to −1 were calculated, in a supercell of 96 atoms whose images lie 10.1 Å apart. There, at one mean-value k-point, away from Γ, VASP relaxed eleven defect structures with PBEsol, and then, with r²SCAN, the best at each charge that the defect held. A relaxation stops, often at its first step in the second functional, once it is predicted to gain under 4 meV more in the first or 8 meV in the second, and that gain is counted. One that runs out of steps may have up to 50 meV left. The size correction (after Kumagai and Oba) uses a static permittivity of 22 to 30 by axis. Of three sites it is on the one that is lowest at a charge of +1, by 0.09 and 0.12 eV in PBEsol. Its other charges were started only there, and on another site its levels may differ. Of the seven sites that Hf has, only three were calculated.", "Only the nearest neighbours are listed, so longer bonds may be left out. In such a compound of Ti, HSE06's gap may be too wide as well as too narrow, and the levels' depths err with it. The edges' error also passes into the formation energies of charged states, and of those with a shallow or localised carrier.", "The remaining notes are on the crystal's structure and ground state.", "In a wide-gap oxide of Ti, V, Nb, Ta, Mo or W, the gap in r²SCAN is typically 0 to 15% below the measured edge of absorption, by our tests."], "caution": "Some of these results are doubtful; see the notes after them.", "values": {"host_band_gap_eV": 4.75, "stable_charges": [1, 0], "further_charges_may_be_stable": true, "transition_levels": [{"charges": "+1/0", "above_valence_band_eV": 3.96, "below_conduction_band_eV": 0.79}], "formation_energy_with_fermi_level_at_valence_band_top_eV": {"+1": -3.39, "0": 0.56}, "formation_energy_with_fermi_level_in_mid_gap_eV": -1.02, "growth_for_these_energies": {"favours_the_defect": "most", "chemical_potentials_from_elements_at_0_K_eV": {"Nb": -2.4, "Hf": -5.24}, "in_equilibrium_with": ["the phases into which the crystal would decompose, in its place", "solid HfO₂ from the Materials Project", "solid Ti₁₅NbO₃₂ from the Materials Project"]}, "unpaired_electrons": {"+1": 0, "0": 1}, "capture_of_a_carrier": {"charge_before": 0, "captures": "hole", "zero_phonon_line_eV": 3.96, "relaxation_energy_eV": 0.6, "mean_phonon_energy_meV": 73, "huang_rhys_factor": 8.3, "classical_barrier_to_nonradiative_capture_eV": 4.65, "emission_peak_if_radiative_eV": 3.35, "emission_width_at_300_K_eV": 0.53}}, "structure": {"cell": {"a": 7.06, "b": 7.124, "c": 7.235, "alpha": 118.87, "beta": 119.17, "gamma": 90.49}, "sites": [["Hf", "1a", 0, 0, 0], ["Hf", "1a", 0.0075, 0.5163, 0.0634], ["Hf", "1a", 0.0269, 0.5351, 0.5632], ["Hf", "1a", 0.4781, 0.4805, 0.4979], ["Hf", "1a", 0.4913, 0.5043, 0.9958], ["Hf", "1a", 0.5164, 0.0303, 0.5565], ["Hf", "1a", 0.9709, 0.9864, 0.4948], ["Ti", "1a", 0.5167, 0.0335, 0.071], ["O", "1a", 0.0901, 0.3517, 0.2545], ["O", "1a", 0.1578, 0.5201, 0.8902], ["O", "1a", 0.1704, 0.915, 0.8098], ["O", "1a", 0.2937, 0.1664, 0.6597], ["O", "1a", 0.3516, 0.706, 0.3921], ["O", "1a", 0.3646, 0.1249, 0.3001], ["O", "1a", 0.3793, 0.6273, 0.7487], ["O", "1a", 0.4819, 0.3355, 0.1593], ["O", "1a", 0.5891, 0.8594, 0.2433], ["O", "1a", 0.6491, 0.0246, 0.9026], ["O", "1a", 0.6568, 0.4096, 0.7998], ["O", "1a", 0.8001, 0.6686, 0.6678], ["O", "1a", 0.8363, 0.2129, 0.3938], ["O", "1a", 0.8638, 0.6293, 0.3029], ["O", "1a", 0.8755, 0.1294, 0.7555], ["O", "1a", 0.9851, 0.8443, 0.1669]], "relaxed_in": "r²SCAN", "starting_structure": "an ordered model of a disordered alloy, made by putting other elements into a structure from the Materials Project or the Crystallography Open Database and relaxing it with the learned potential PET-OMat"}, "ground_state": {"method": "r²SCAN", "program": "our DFT code", "energy_above_hull_meV_per_atom": 38, "magnetic_order": "none"}, "notes_on_the_results": {"notes": ["Aligned by the mean electrostatic potential, HSE06's valence-band top lies 0.70 eV below r²SCAN's, and its conduction-band bottom 0.61 eV above r²SCAN's, whose gap is 3.43 eV with the supercell's settings. These values leave out spin–orbit coupling, which hardly changes the ground state's gap. Unless it is said below, a deep level stays put while those edges move, so its depth changes by that edge's shift.", "The formation energies and levels are from single points in our DFT code with r²SCAN, at the same k-point, on the structures that VASP relaxed: the perfect cell's and the defect's at charges of +1 and 0. The elements' energies are our DFT code's too, as the chemical potentials are. The structures, the spins, the orbitals that decide which states count and the relaxation that follows a capture are VASP's. So are r²SCAN's own gap and band edges above, and the energy by which the perfect crystal traps a carrier, which therefore compares only roughly with the energies here. Any other structure's energy is VASP's, plus the two codes' difference at the nearest of those charges.", "At a charge of +1, it has 7 O at 1.93 to 2.29 Å, where Hf had 7 O at 2.03 to 2.27 Å. At a charge of 0, with one unpaired electron and 79% of the atoms' spin on one Nb and one Ti, it has 7 O at 2.00 to 2.29 Å, where Hf had 7 O at 2.03 to 2.27 Å.", "These energies put the crystal 38 meV per atom above its competing phases of other formulas, so it is taken as level with them, which narrows the chemical potentials' range or fixes them.", "At a charge of 0 the defect can capture a hole from the valence-band top, which frees 3.96 eV. The atoms then move, by 1.4 amu^½ Å in mass-weighted distance, and give 0.60 eV to phonons, so the emission peaks at 3.35 eV. Of that relaxation, 0.30 eV is the correction for the cell's size, mostly for the ions' polarisation beyond it. The motion and its forces are only those within the cell. By the forces that set off that motion, the phonons' mean energy is 73 meV, and so the Huang–Rhys factor is 8.3. That makes the band 0.49 eV wide at half its height in the cold, and 0.53 eV at 300 K. The two states' parabolas cross 4.6 eV up, which is the classical barrier to capture without light. Any error in HSE06's gap passes into these energies. Stiff modes rule the phonons' mean energy, so the Huang–Rhys factor is a lower bound. The hole is taken from its band's edge, though by this method it first traps itself in this crystal, by 0.65 eV, which would lower the zero-phonon line by as much. In our tests in GaN, this method's emission peaks were 0.15 to 0.9 eV too low.", "Where Nb has a partly filled d or f shell, its levels are less sure, since r²SCAN misplaces such a shell. At a charge of −1 the extra electrons spread widely from each of the search's usual starting structures that settled in PBEsol, whose conduction band lies too low. A DX centre isn't ruled out.", "These further numbers aren't settled. A state at a charge of −1 isn't counted, since some of the charge is in a band. If it is counted, then by r²SCAN's own states, at +1, 0 and −1, (0/−1) lies 0.12 eV below the conduction-band bottom. A carrier in a wide orbital is counted from its band edge there, and moves with it from r²SCAN to HSE06. The energy of so spread an electron depends on the cell. At its one k-point, the perfect crystal's lowest empty level lies 0.00 eV above the conduction-band bottom.", "O₂ is taken as no richer than at 1000 K and 1 bar, and all else is at 0 K. With the Fermi level less than 3.39 eV above the valence-band top its energy is below zero, so it would form until it had pushed the Fermi level back."]}, "run_times": {"this_property": ["Our DFT code, r²SCAN single point (24 atoms, 48 k-points): 14 s on 16 vCPUs (AMD EPYC).", "Our DFT code, r²SCAN single point, 3 runs (96 atoms, 1 k-point): from 1.7 min to 2.6 min (spin-polarised) on 4 vCPUs (Intel Xeon), summing to 6.5 min.", "Our DFT code, HSE06 single point with band energies (24 atoms, 3×3×3 k-mesh, bands at 2 k-points): 3.2 min on 16 vCPUs (AMD EPYC).", "Our DFT code, r²SCAN single point with band energies (24 atoms, 4×4×4 k-mesh, bands at 4 k-points): 16 s on 16 vCPUs (AMD EPYC).", "Our DFT code, r²SCAN DFPT Γ-point phonons, permittivity and Born charges with their ground state (24 atoms, 48 k-points, further k-points of its own for the field's response): 3.3 min on 16 vCPUs (AMD EPYC).", "pydefect, finite-size charge corrections, 13 runs: 2 to 4 s each on 4 vCPUs, summing to 36 s.", "Its runs, timed or not, include those on the perfect crystal, and any on an element, but not those behind its hull of competing phases."]}}